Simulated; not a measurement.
{"formula": "CuSbTe", "space_group": "C2/m", "property": "band gap", "method": {"name": "HSE06, without phonons or spin–orbit coupling, but for the values that name the coupling", "program": "dft", "known_error": "In our tests on 80 compounds of Cu or Ag, HSE06 missed the measured gap by 0.35 eV on average, and was usually too narrow."}, "notes": ["HSE06's band edges were sought on its k-mesh, at points where the ground state's bands lie at or near their edges, and where its own levels pointed to a narrower gap. So a place that symmetry doesn't fix is usually taken from those bands, and is only rough.", "The change that spin–orbit coupling makes to the gap is from HSE06 made self-consistent with it.", "Coordinates of k are in the reciprocal axes of the conventional cell.", "The remaining notes are on the crystal's structure and ground state.", "r²SCAN+rVV10 puts Cu's and Ag's filled d levels too high, so such a compound's gap is typically 0.6 to 1.1 eV too narrow, and can close."], "caution": "Some of these results are doubtful; see the notes after them.", "values": {"band_gap_eV": 0.11, "gap_type": "indirect", "valence_top_at": "zone-boundary point k = (1, 0, −0.5)", "conduction_bottom_at": "near k = (0.43, 0, 0.01)", "least_direct_gap_eV": 0.46, "least_direct_gap_at": "near k = (0.64, 0, 0)", "band_gap_with_spin_orbit_eV": 0.0}, "structure": {"cell": {"a": 11.599, "b": 4.25, "c": 6.975, "beta": 103.2}, "sites": [["Cu", "4i", 0.1875, 0, 0.4771], ["Sb", "4i", 0.2027, 0, 0.8648], ["Te", "4i", 0.4083, 0, 0.7013]], "relaxed_in": "r²SCAN+rVV10", "starting_structure": "a calculated one from the Alexandria database"}, "ground_state": {"method": "r²SCAN+rVV10", "program": "dft", "energy_above_hull_meV_per_atom": 100, "band_gap_eV": 0.0, "band_gap_with_spin_orbit_eV": 0.0, "magnetic_order": "none"}, "notes_on_the_results": {"notes": ["With the coupling, any gap is under 0.05 eV.", "The remaining notes are on the crystal's structure and ground state.", "The crystal's relaxation moved far from the starting structure.", "The crystal's relaxation began in space group P-1 with 6 atoms in the primitive cell, and ended within 0.03 Å of the higher symmetry of space group C2/m.", "Another structure of this formula, one built by analogy with a form of CuAsTe, in space group Pnma, lies 79 meV per atom below the crystal."]}, "run_times": {"this_property": ["HSE06 single point with band energies, 13 runs (6 atoms): from 13 s (60 k-points, bands at 7 k-points) to 76 s (112 k-points, bands at 13 k-points) on 16 vCPUs, summing to 7.3 min.", "HSE06 single point, 3 runs (6 atoms): from 22 s (40 k-points) to 1.8 min (112 k-points) on 16 vCPUs, summing to 3.3 min.", "HSE06+SOC single point with band energies (6 atoms, 60 k-points, bands at 4 k-points): 59 min on 16 vCPUs (Intel Xeon Platinum 8259CL).", "Together these used 18 vCPU-hours."]}}